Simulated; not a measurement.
{"material": "P-6m2 MoP(10-11) on P6/mmm ScB₂(10-11)", "family": "joints between two conductors", "design": {"substrate": "ScB2", "film": "MoP", "fit": 1}, "method": "One abrupt interface between two stoichiometric slabs in vacuum, at 0 K, with the film strained to the substrate. Indices are on the axes of each space group's standard setting. Each crystal was relaxed beforehand in r²SCAN+rVV10 in VASP. The learned potential PET-MAD ranked its faces and endings, and with D3 chose the arrangement, and but for magnetic metals and some other magnets set the film's thinning and inner displacements and each slab's far face, which DFT holds as they are. r²SCAN+rVV10 in our DFT code (PAW, 480 eV, dipole correction) relaxed up to 6 Å on each side of the interface, and the same atoms of each slab alone, for up to three pairs of endings. The values are those of the pair with the highest work of separation less the cost of its two cuts, which is the potential's less what the bare slabs gain in DFT.", "check_against_measurements": {"summary": "The works were compared with published values for 30 pairs. The 6 pairs of solid elements, whose values rest on estimated surface energies, were 0.27 J/m² off (root mean square), but the 24 of a metal on a carbide, nitride or boride, mostly measured as liquid drops and then raised by 28% (the median by which the solid metals' calculated surface energies exceed their liquids' measured surface tensions), were 1.3 J/m² too high on average, and their differences hardly beat predicting none (1.15 against 1.26 J/m²). The work functions of 41 faces, nearly all of elements, were 0.31 eV off, and 0.11 eV too low on average. Works between other compounds, and the distance, are unchecked. About a fifth of the library was added after this comparison: most of its magnets, ordered alloys and semimetals, every crystal of over 24 atoms, and those with Pr, Nd or a noble gas.", "properties": {"work of separation": {"bar": "missed, with an error in a change of 1.18 J/m², against a bar of 0.45 and 1.44 for predicting no change", "least_change_taken_as_resolved": "1.45 J/m²"}, "contact potential": {"bar": "missed, with an error in a change of 0.41 eV, against a bar of 0.30 and 0.82 for predicting no change", "least_change_taken_as_resolved": "0.45 eV"}}}, "warnings": ["Nothing tests how far the two crystals would react in time, or whether this interface could be grown. Other faces, endings or oxygen contents can give very different values."], "substrate": {"formula": "ScB2", "space_group": "P6/mmm", "lattice_lengths_A": [3.143, 3.143, 3.53], "face": "(10-11)", "cells_in_the_ending": 1, "outer_planes_before_relaxing": "B, Sc at 0.4 Å, B at 0.7 Å, B at 2.2 Å", "on_the_relaxed_bare_face": "each element's outermost atom lies at a depth of 0.0 Å for B and 0.1 Å for Sc", "bare_work_function_eV": 3.82}, "film": {"formula": "MoP", "space_group": "P-6m2", "lattice_lengths_A": [3.229, 3.229, 3.18], "face": "(10-11)", "cells_in_the_ending": 1, "outer_planes_before_relaxing": "Mo, P at 0.4 Å, Mo at 2.1 Å, P at 2.5 Å", "on_the_relaxed_bare_face": "each element's outermost atom lies at a depth of 0.0 Å for P and 0.0 Å for Mo", "note": "The lattice lengths are the unstrained crystal's, and the bare levels the strained film's.", "bare_work_function_eV": 4.44}, "fit": "2 cells of MoP(10-11) on 2 of ScB₂(10-11), with [2-1-1-3] along [2-1-1-3], in 28.0 Å² and 60 atoms; the film is strained by +4.9% and −2.3% in the plane and −0.4% along its normal", "values": {"work_of_separation_J_per_m2": 3.92, "shortest_distance_across_A": 2.1, "contact_potential_eV": 0.62}, "standard_errors": {}, "definitions": {"work_of_separation_J_per_m2": "The energy to part the interface into two relaxed slabs, with the film still strained.", "shortest_distance_across_A": "The shortest distance between an atom of the substrate and one of the film.", "contact_potential_eV": "The film's work function less the substrate's, on the bare faces that join."}, "search": ["the learned potential PET-MAD, with D3's dispersion, relaxed 32 placings, and has a work of separation of 4.25 J/m² for this one", "ScB₂ ends, before relaxing and in one cell of its face, in B, Sc at 0.4 Å, B at 0.7 Å, B at 2.2 Å", "MoP ends, before relaxing and in one cell of its face, in Mo, P at 0.4 Å, Mo at 2.1 Å, P at 2.5 Å"], "other_endings": [], "bonding": "shortest distance across 2.10 Å (P–B, the film's atom first); contacts within 1.17 times their covalent radii and 0.7 Å of both atoms' shortest: P–B 3.6 per nm² at 2.10 Å, Mo–B 14.3 per nm² at 2.39–2.58 Å, P–Sc 7.1 per nm² at 2.65 Å, Mo–Sc 10.7 per nm² at 2.72–3.07 Å", "structure": {"cell_A": [[1.572, 4.457, 0.0], [-6.287, 0.0, 0.0], [0.0, 0.0, 38.4]], "symbols": "B Sc B B Sc B B Sc B B Sc B B Sc B B Sc B B Sc B B Sc B B Sc B B Sc B B Sc B B Sc B P Mo P Mo P Mo P Mo P Mo P Mo P Mo P Mo P Mo P Mo P Mo P Mo", "substrate_atoms": 36, "positions_from_the_learned_potential_A": [[-3.14, 2.53, 7.34], [-1.57, 0.63, 7.43], [-1.57, 3.1, 7.8], [-1.57, 4.27, 9.27], [-3.14, 2.3, 9.69], [-1.57, 0.34, 9.98], [-1.57, 1.43, 11.43], [-1.57, 3.94, 11.79], [-3.14, 1.98, 12.14], [-3.14, 3.08, 13.58], [-1.57, 1.13, 13.94], [-1.57, 3.63, 14.29], [-3.14, 0.28, 15.72], [-3.14, 2.78, 16.08], [-1.58, 0.82, 16.43], [-1.57, 1.93, 17.88], [-1.57, 4.4, 18.31], [-3.15, 2.46, 18.6], [0.0, 2.53, 7.34], [-4.71, 0.63, 7.43], [-4.71, 3.1, 7.8], [-4.71, 4.27, 9.27], [0.0, 2.3, 9.69], [-4.72, 0.34, 9.98], [-4.71, 1.43, 11.43], [-4.72, 3.94, 11.79], [0.0, 1.98, 12.14], [-0.0, 3.08, 13.58], [-4.71, 1.13, 13.93], [-4.72, 3.63, 14.28], [-0.0, 0.27, 15.7], [-0.01, 2.78, 16.07], [-4.7, 0.82, 16.42], [-4.71, 1.93, 17.79], [1.57, 4.46, 18.16], [0.01, 2.43, 18.5], [-4.55, 2.92, 31.06], [0.2, 0.93, 30.56], [-0.58, 2.54, 28.94], [-4.48, 2.88, 28.58], [1.01, 4.45, 26.86], [-0.55, 2.54, 26.5], [-5.28, 1.9, 24.76], [1.02, 4.45, 24.44], [-1.34, 1.57, 22.66], [-5.27, 1.89, 22.34], [0.28, 3.51, 20.3], [-1.39, 1.62, 20.25], [-2.19, 0.69, 31.06], [-2.16, 3.16, 30.56], [-4.51, 0.31, 28.94], [-2.12, 0.65, 28.58], [-2.92, 2.22, 26.86], [-4.48, 0.31, 26.5], [-1.35, 4.11, 24.75], [-2.9, 2.19, 24.44], [-3.68, 3.8, 22.8], [-1.29, 4.1, 22.33], [-3.74, 1.29, 20.51], [-3.59, 3.77, 20.51]], "relaxed_positions_A": [[-3.14, 2.53, 7.34], [-1.57, 0.63, 7.43], [-1.57, 3.1, 7.8], [-1.57, 4.27, 9.27], [-3.14, 2.3, 9.69], [-1.57, 0.34, 9.98], [-1.57, 1.43, 11.43], [-1.57, 3.94, 11.79], [-3.14, 1.98, 12.14], [-3.14, 3.08, 13.58], [-1.57, 1.14, 13.96], [-1.57, 3.63, 14.3], [-3.14, 0.29, 15.72], [-3.14, 2.78, 16.11], [-1.58, 0.84, 16.44], [-1.57, 1.95, 17.89], [-1.56, 4.43, 18.33], [-3.14, 2.5, 18.6], [0.0, 2.53, 7.34], [-4.71, 0.63, 7.43], [-4.71, 3.1, 7.8], [-4.71, 4.27, 9.27], [0.0, 2.3, 9.69], [-4.72, 0.34, 9.98], [-4.71, 1.43, 11.43], [-4.72, 3.94, 11.79], [0.0, 1.98, 12.14], [0.0, 3.08, 13.58], [-4.71, 1.14, 13.94], [-4.71, 3.64, 14.29], [0.0, 0.28, 15.71], [0.0, 2.8, 16.1], [-4.7, 0.83, 16.43], [-4.71, 1.95, 17.8], [1.57, 4.48, 18.17], [0.02, 2.46, 18.52], [-4.56, 3.0, 31.13], [0.19, 1.02, 30.63], [-0.59, 2.62, 29.0], [-4.49, 2.96, 28.65], [1.0, 4.53, 26.93], [-0.55, 2.62, 26.57], [-5.3, 1.97, 24.82], [1.0, 4.51, 24.51], [-1.35, 1.61, 22.71], [-5.27, 1.91, 22.4], [0.27, 3.55, 20.29], [-1.38, 1.63, 20.28], [-2.2, 0.77, 31.13], [-2.17, 3.24, 30.63], [-4.52, 0.39, 29.0], [-2.13, 0.73, 28.65], [-2.92, 2.31, 26.93], [-4.48, 0.39, 26.57], [-1.38, 4.17, 24.81], [-2.9, 2.23, 24.49], [-3.7, 3.86, 22.85], [-1.3, 4.13, 22.39], [-3.75, 1.31, 20.53], [-3.6, 3.8, 20.55]], "largest_force_eV_per_A": 0.02}, "run_times": ["structure search with the learned potential PET-MAD and D3 (60 atoms): 111 s on 16 vCPUs (AMD EPYC).", "r²SCAN+rVV10 relaxation of a slab in our DFT code, 3 runs (24 to 60 atoms): 40 to 127 s each on 16 vCPUs (AMD EPYC, Intel Xeon).", "r²SCAN+rVV10 single point of a slab in our DFT code, 3 runs (24 to 60 atoms): 19 to 97 s each on 16 vCPUs (AMD EPYC)."]}